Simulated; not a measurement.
{"formula": "Mg2InN", "space_group": "P6_3/mmc", "property": "optical response and colour of a metal", "method": {"name": "r²SCAN", "program": "dft", "known_error": "In our tests on 21 metals, its reflectance near 633 nm missed the measured one by 4 percentage points in the median, but by 19 to 28 in copper, TiN and AuAl₂, and in an earlier test by 38 in VN."}, "notes": ["The spectrum is that of independent particles, without local fields or spin–orbit coupling. The free electrons' damping isn't calculated, but taken as 0.1 eV. The transitions between bands are smeared by 0.1 eV, and their lifetimes, which would smooth peaks and dips, are left out.", "The lowest plasmon is taken as the first energy at which ε₁ rises through zero with an ε₂ under 2, or under 5 if that zero is sharp. The strongest peak of energy loss can lie far higher. Over 8 eV ε₁ often grazes zero, so the plasmon can be many eV wide, and another zero could have counted. Its energy hasn't been tested against measurement."], "values": {"unscreened_plasma_energy_of_free_electrons_eV": 4.91, "least_unscreened_plasma_energy_over_polarisations_eV": 2.08, "polarisation_of_plasmon_and_onset": "across c", "lowest_plasmon_eV": 8.88, "interband_onset_eV": null, "reflectance_percent": {"450 nm": 59, "550 nm": 67, "633 nm": 69, "650 nm": 69}, "permittivity_at_633_nm": {"ε1": -7.2, "ε2": 3.8}, "dip_in_reflectance": {"wavelength_nm": 420, "reflectance_percent": 54}, "interband_ε2": {"0.5 eV": 121, "0.75 eV": 25, "1 eV": 22, "1.25 eV": 16, "1.5 eV": 7.7, "2 eV": 3.3, "3 eV": 10, "5 eV": 4.3}, "plasmonic_quality_−ε1/ε2_at_633_nm": 1.9, "colour_CIELAB": {"L*": 85, "a*": 0, "b*": 8, "C*": 8}, "sunlight_absorbed_by_an_opaque_piece_percent": 33, "daylight_through_a_10_nm_film_percent": 41, "width_of_hyperbolic_range_eV": 1.9, "absorption_of_a_small_sphere_in_water_um2_per_um3": {"400 to 700 nm": 22, "700 to 1350 nm": 2.3}, "mean_interband_ε2_from_800_to_2500_nm": 28}, "structure": {"cell": {"a": 3.211, "c": 15.21}, "sites": [["Mg", "4f", "1/3", "2/3", 0.5674], ["In", "2c", "1/3", "2/3", 0.25], ["N", "2a", 0, 0, 0]], "relaxed_in": "r²SCAN", "starting_structure": "a calculated one, made by putting other elements into a structure from the Materials Project or the Crystallography Open Database and relaxing it with the learned potential PET-OMat"}, "ground_state": {"method": "r²SCAN", "program": "dft", "energy_above_hull_meV_per_atom": 52, "magnetic_order": "none"}, "notes_on_the_results": {"notes": ["A reflectance is a flat surface's at normal incidence, and the colour is that of its mirror reflection in daylight. They and ε are means over polarisations. The film is free-standing, and the sunlight is AM1.5G. The sphere is far smaller than the wavelength, and a value for a range is a mean over photon energy. The dip is the lowest clear local minimum from 390 to 750 nm, and its place is only rough.", "The crystal is so anisotropic that the film is calculated from the whole tensor of ε, and not from its mean. The film's value is the daylight that passes through flat grains which are much wider than the wavelength, averaged over all their orientations, for unpolarised light that falls face on. A single crystal 10 nm thick would pass 30 to 52%, depending on its orientation. A film whose grains are far smaller than its thickness would pass 40%, by Bruggeman's effective medium. We haven't tested either model of the grains against a measured film, and grains of a size between them can give a value outside both.", "The free electrons' plasma energy is 4.91 eV (5.8 across c and 2.1 along c). The plasmon is given for light polarised across c, where the crystal conducts best. That polarisation's ε₁ first rises through zero at 6.24 eV, but with an ε₂ of 2.0 that is too damped to count as a plasmon. With such a loss a zero counts only if its width is under a fifth of its energy, and this one's width is 5.25 eV. The lowest zero that is sharp, or has little loss, is the plasmon at 8.88 eV.", "Up to 8 eV, the mean ε₂ of the transitions between bands has local peaks of 11 at 3.2 eV and 7.7 at 4.6 eV. For light polarised across c, the ε₂ of the transitions between bands is already over 1 at 0.3 eV, the lowest energy that is looked at, so no onset is given. A clear window, in which it stays under 1 just above the plasmon, is looked for only where the plasmon lies under 5 eV.", "At 633 nm, by axis, ε is −17 + 4.5i across c and 12 + 2.6i along c. Depending on the polarisation, it reflects 89% across c and 31% along c, a contrast of 58 points.", "Between 0.5 and 5 eV, a small sphere of it in water absorbs with its most prominent peak at 4.28 eV, where its cross-section for each volume is 163 μm² per μm³ and ε is −2.9 + 1.8i for the polarisation that absorbs most. The sphere's plasmon needs ε₁ near −3.5 and a small ε₂.", "From 0.99 eV to 2.89 eV the crystal is hyperbolic: ε₁ is negative for one polarisation and positive for another, and in both larger in size than ε₂. The loss matters least at 1.96 eV, where ε is −16 + 4.5i across c and 12 + 2.6i along c. Its lower end is set by the positive ε₁, and just beyond it ε is 4.3 + 4.4i along c. Its upper end is set by the negative ε₁, and just beyond it ε is −4.7 + 4.8i across c."]}, "run_times": {"this_property": ["r²SCAN single point with independent-particle optics (8 atoms, 588 k-points, 41 empty bands): 11 min on 4 vCPUs (AMD EPYC)."]}}